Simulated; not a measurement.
{"formula": "RbLi2InBr6", "space_group": "R-3", "property": "spin–orbit splittings at the band edges", "method": {"name": "r²SCAN with spin–orbit coupling", "program": "dft", "known_error": "In our tests on 11 semiconductors with no atom heavier than tellurium, r²SCAN's split-off energies were typically 5% under the measured ones (in Carrier and Wei, arXiv:cond-mat/0403409), while its gaps are usually too narrow, and its spin splittings have had only one test against measurement (Sakano et al., arXiv:1205.3005)."}, "notes": ["The bands, and so the gap, were made self-consistent with spin–orbit coupling, with no atom moved.", "The crystal has an inversion, which with time reversal keeps every level twofold, so no band's spins are split.", "The remaining notes are on the crystal's structure and ground state.", "The gap of a halide in r²SCAN+rVV10 is typically 25 to 35% too narrow, by our tests."], "structure": {"cell": {"a": 6.759, "c": 24.234}, "sites": [["Rb", "3a", 0, 0, 0], ["Li", "6c", 0, 0, 0.1688], ["In", "3b", 0, 0, 0.5], ["Br", "18f", 0.0043, 0.3297, 0.4373]], "relaxed_in": "r²SCAN+rVV10", "starting_structure": "a calculated one from the Alexandria database"}, "values": {"r²SCAN_gap_without_the_coupling_eV": 3.53, "r²SCAN_gap_with_the_coupling_eV": 3.4, "valence_top_at": "Γ", "conduction_bottom_at": "Γ", "valence_spin_splitting_meV": 0, "valence_spin_splitting_coefficient_α_eV_Å": 0, "conduction_spin_splitting_meV": 0, "conduction_spin_splitting_coefficient_α_eV_Å": 0}, "ground_state": {"method": "r²SCAN+rVV10", "program": "dft", "energy_above_hull_meV_per_atom": 18, "magnetic_order": "none"}, "notes_on_the_results": {"notes": ["Without the coupling, neither edge is a threefold level that lies clear of the other bands, so no split-off energy is given."]}, "run_times": {"this_property": ["r²SCAN single point, 2 runs (10 atoms): 12 s (32 k-points) and 16 s (196 k-points) on 4 vCPUs (Intel Xeon).", "r²SCAN single point with band energies, 3 runs (10 atoms, 32 k-points): from 12 s (bands at 15 k-points) to 28 s (bands at 51 k-points) on 4 vCPUs (Intel Xeon), summing to 53 s.", "r²SCAN+SOC single point with band energies (10 atoms, 32 k-points, with a search for the band edges over many further k-points): 6 s on 16 vCPUs (AMD EPYC).", "Together these used 7.0 vCPU-minutes."]}}